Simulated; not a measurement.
{"formula": "Ag5Zn2In2", "space_group": "P-1", "property": "plasma frequency and Fermi velocity", "method": {"name": "r²SCAN", "program": "The DFT code and BoltzTraP2 26.3.1", "known_error": "In our tests on 28 metals, its plasma frequencies missed the measured ones by 13% in the median and were mostly too high, most of all in the magnets Fe and FeSn, at 1.7 and 2.6 times the measured."}, "notes": ["BoltzTraP2 interpolated the bands from 5626 irreducible k-points. The sums over the Fermi surface are at 300 K, without spin–orbit coupling. The plasma frequency is Drude's, unscreened. All electrons are taken to have one mean free path λ, which isn't calculated. Correlations that make electrons heavier are left out."], "structure": {"cell": {"a": 4.92, "b": 5.272, "c": 7.434, "alpha": 94.84, "beta": 103.7, "gamma": 117.93}, "sites": [["Ag", "1a", 0, 0, 0], ["Ag", "2i", 0.1228, 0.2283, 0.663], ["Ag", "2i", 0.4366, 0.8591, 0.6507], ["Zn", "2i", 0.2096, 0.42, 0.3445], ["In", "2i", 0.3384, 0.6767, 0.011]], "relaxed_in": "r²SCAN", "starting_structure": "a calculated one from the Alexandria database"}, "values": {"plasma_frequency_eV": 6.8, "rms_fermi_velocity_1e5_m_per_s": 11.4, "resistivity_times_mean_free_path_1e-16_ohm_m2": 12.8, "lowest_plasma_frequency_eV": 6.4, "highest_plasma_frequency_eV": 7.31, "resistivity_times_mean_free_path_along_best_axis_1e-16_ohm_m2": 11.0, "resistivity_times_mean_free_path_along_worst_axis_1e-16_ohm_m2": 14.5}, "ground_state": {"method": "r²SCAN", "program": "dft", "energy_above_hull_meV_per_atom": 81, "magnetic_order": "none"}, "notes_on_the_results": {"notes": ["The plasma frequency is 7.31 eV at 19° from a, 6.67 at 13° from [111] and 6.40 at 23° from [01−1], with a root mean square of 6.80. On their own k-mesh, these sums have 0.24 states per eV and atom at the Fermi level.", "The resistivity times λ is 11.0 × 10⁻¹⁶ Ω m² at 9° from a, 13.5 at 25° from [111] and 14.5 at 3° from [01−1], with a harmonic mean of 12.8."]}, "run_times": {"this_property": ["r²SCAN single point with band energies, 13 runs (9 atoms, 320 k-points): from 14 s (bands at 320 k-points) to 32 s (bands at 729 k-points) on 16 vCPUs (AMD EPYC), summing to 5.4 min.", "BoltzTraP2, band interpolation and Boltzmann transport, 3 runs (9 atoms, 6 bands): from 12 s (265 irreducible k-points) to 29 s (1,882 irreducible k-points) on 4 vCPUs (AMD EPYC), summing to 55 s.", "BoltzTraP2, band interpolation and Boltzmann transport (9 atoms, 6 bands, 5,626 irreducible k-points): 67 s on 32 vCPUs (Intel Xeon).", "Together these used 2.1 vCPU-hours."]}}